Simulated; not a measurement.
{"step": "Si–Si + H₂ → Si–H + H–Si", "site": "a vacancy of O", "place": "5.7 Å into the amorphous SiO₂ from interface 1, strained Si₀.₇₅Ge₀.₂₅(001) under SiO₂", "stack": "SiO₂ on strained Si₀.₇₅Ge₀.₂₅(001)", "series": ["the reactions of one O vacancy (at O153, a vacancy of O) in a stack of SiO₂ on strained Si₀.₇₅Ge₀.₂₅(001), by the reagent", "the step Si–Si + H₂ → Si–H + H–Si, at the O vacancy of amorphous SiO₂ in a stack of SiO₂ on strained Si₀.₇₅Ge₀.₂₅(001), by its depth at interface 1, strained Si₀.₇₅Ge₀.₂₅(001) under SiO₂", "Si–Si + H₂ → Si–H + H–Si, at the vacancy that O153 leaves in a stack of SiO₂ on Si(001) (model 3), and in stacks of the same bonding, by the channel's share of Ge"], "model": "The clean cell has 208 atoms and is 10.9 × 10.9 Å in the plane. It repeats 18 Å of Si₀.₇₅Ge₀.₂₅ and 12 Å of amorphous SiO₂, with no vacuum. In the plane the Si₀.₇₅Ge₀.₂₅ has r²SCAN's lattice constant of Si (a = 5.444 Å). The alloy is ordered, but its atoms that bond to the film's anions are all Si, and so are those that bear H. Its band edges are those of a 16-atom cell of another order, which in r²SCAN lay within 0.06 eV (about 10% of the gap) of the mean of six random 64-atom ones. The film is one small, fully bonded network of about 2.2 g/cm³, which stands in for the glass. The channel's atoms with one, two and three bonds to O number 2, 5 and 2 at interface 1, and 2, 5 and 0 at interface 2. The cell has the bonds of a model of SiO₂ on Si(001). That is one of 48 networks that were annealed by switching bonds under a model of springs, with six H atoms on chosen sorts of site. The learned potential PET-MAD relaxed the lowest, and r²SCAN chose among eight for a low energy, a clean gap, a small field in the channel and a usual density. The cell was aged until 47 anneals and pushes with PET-MAD proposed nothing that r²SCAN put 0.01 eV lower. r²SCAN then relaxed its atoms and its period. A real interface has many local structures, and this is only one. The disorder of so small a cell leaves a built-in field of about 0.5 V/nm in the film, in HSE06, which shifts its levels with depth. The alloy's order has two planes of pure Si and two of half Ge in turn, which a trend with depth will follow. The three planes beside interface 2 have no Ge.", "method": "Plane-wave PAW DFT in our DFT code, with waves that fade out about a cutoff of 510 eV and end at 561, the one k-point (¼, ¼, ¼) and 0.01 eV of Gaussian smearing. A model of springs sketched routes for this step, with its possible partners and the sides from which they meet. A learned potential followed those, and proposed 3 routes. The meta-GGA r²SCAN took a single point at each one's top, and relaxed the ends of the lowest 1, with all atoms free in a fixed lattice. It ran a climbing-image nudged elastic band of five inner images on 1 of them. The screened hybrid HSE06 then relaxed that route's ends and band again. The values in the double range-separated hybrid HISS are single points on HSE06's structures. The values in r²SCAN+rVV10 and the GGA RPBE are single points on r²SCAN's structures. The periodic images of each stage's fitted dipole are removed by this study's own model of layered dielectrics. Every functional's start, top and end were solved with a search for lower electronic states. This is one step at one site of one model, and another mechanism can be lower. The energies have no vibrations, tunnelling or temperature.", "known_errors": "Against 10 measured activation energies of H₂'s reaction with dangling bonds and of the H's loss, with zero-point terms, HSE06 was 0.35 eV off on average (16% of their size). That missed our marks, but beat predicting no change between like cases. The others' mean misses were: HISS 0.36 eV (17%), r²SCAN 0.39 eV (18%). At the Si and Ge of a channel, its barriers counted from H₂ in the gas were on average 0.33 eV too low (21%), and its energies to free an H atom 0.48 eV too high (18%). Some of the measured barriers count from H₂ dissolved in the oxide, which could move that first error by 0.1 eV (6%) either way. Those are all in Si, SiGe, SiC or SiO₂, and no other material's, passivant's or step's energy was checked. In 162 cases drawn at random, a wider search from another seed found a top over 0.1 eV lower in r²SCAN for 11, by up to 1.05 eV (65% of its barrier). In 124 cases, VASP's r²SCAN barrier on the same structures differed by 0.01 eV on average (0.9%). A site alone was relaxed once from the clean stack's structure, with no search for lower forms. ", "conventions": "The reaction energy is the end's less the start's. Each is this route's own local minimum, with the reactants or the products side by side, and their lowest form can lie well under it. Atoms keep their numbers in the clean stack, but for added ones and the site's own H, which follow those, and z runs across the layers. Each near atom is given in one periodic image, so a bond may cross the cell's edge. An IAO charge is an atom's charge in our DFT code's intrinsic atomic orbitals.", "bonds_in_HSE06": {"broken": ["Si118–Si137", "H209–H210"], "formed": ["Si118–H209", "Si137–H210"]}, "barrier_eV": {"HSE06": 1.7, "HISS": 1.8, "r²SCAN": 1.67, "r²SCAN+rVV10": 1.69, "RPBE": 1.75}, "reverse_barrier_eV": {"HSE06": 3.54, "HISS": 3.99, "r²SCAN": 3.39, "r²SCAN+rVV10": 3.35, "RPBE": 2.89}, "reaction_energy_eV": {"HSE06": -1.84, "HISS": -2.19, "r²SCAN": -1.72, "r²SCAN+rVV10": -1.66, "RPBE": -1.14}, "eV over the neutral site alone and H₂ in the gas": {"start": {"HSE06": 0.63, "HISS": 0.57, "r²SCAN": 0.55, "r²SCAN+rVV10": 0.46, "RPBE": 0.95}, "top": {"HSE06": 2.33, "HISS": 2.37, "r²SCAN": 2.22, "r²SCAN+rVV10": 2.14, "RPBE": 2.7}, "end": {"HSE06": -1.21, "HISS": -1.62, "r²SCAN": -1.17, "r²SCAN+rVV10": -1.21, "RPBE": -0.19}}, "agreement_of_the_functionals": {"spread_of_the_barrier": "0.13 eV, or 8% of HSE06's barrier", "all_give_the_reaction_energy_one_sign": true}, "paths": {"HSE06": {"distance_along_it_angstrom": [0.0, 1.03, 1.67, 3.23, 4.56, 5.74, 7.0], "uncorrected_energy_eV": [0.0, 0.01, 0.07, 1.7, -1.01, -1.71, -1.84], "lengths_angstrom": {"Si118–Si137": [2.52, 2.52, 2.55, 3.04, 3.59, 3.79, 3.84], "Si118–H209": [2.35, 2.42, 2.36, 1.71, 1.47, 1.46, 1.46], "Si137–H210": [2.88, 2.7, 2.58, 1.92, 1.44, 1.45, 1.46], "H209–H210": [0.74, 0.74, 0.74, 1.03, 1.81, 1.97, 2.05]}}, "r²SCAN": {"distance_along_it_angstrom": [0.0, 0.97, 1.71, 2.81, 4.27, 6.08, 7.86], "uncorrected_energy_eV": [0.0, 0.03, 0.02, 0.1, 1.67, -1.34, -1.72], "lengths_angstrom": {"Si118–Si137": [2.51, 2.52, 2.51, 2.56, 3.01, 3.66, 3.8], "Si118–H209": [2.36, 2.38, 2.31, 2.35, 1.72, 1.46, 1.46], "Si137–H210": [2.91, 2.7, 2.85, 2.53, 1.92, 1.44, 1.46], "H209–H210": [0.74, 0.73, 0.74, 0.74, 1.04, 1.92, 2.09]}}}, "hydrogen's_vibrations_in_r²SCAN": {"moving_atoms_with_all_others_held": ["H209", "H210"], "harmonic_modes_per_cm": {"start": [272, 354, 542, 610, 769, 4444], "top": ["1163i", 729, 1065, 1110, 1618, 1952], "end": [775, 822, 878, 1004, 2314, 2341], "H₂ in the gas": [4437]}, "zero_point_energy_to_add_eV": {"barrier": {"H": -0.032, "D": -0.023}, "top_over_H₂_in_the_gas": {"H": 0.13, "D": 0.09}, "reverse_barrier": {"H": -0.103, "D": -0.073}, "reaction_energy": {"H": 0.071, "D": 0.05}}}, "rates": {"about": "Estimates as (kT/h) exp(−barrier/kT), with any zero-point term above, and with no entropy or tunnelling. They are for atoms that already lie as at that end, so the supply of a reactant isn't in them. A barrier under 0.15 eV has none, nor has a path with no top between its ends, or an end that is held or that lies over a dip. The isotope ratio is from the harmonic partition functions of the modes above. An error of 0.1 eV is a factor of 18 at 125 °C, and of 6 at 400 °C.", "forward at 125 °C": {"log10_per_second": {"HSE06": -8.2, "HISS": -9.5, "r²SCAN": -7.8, "r²SCAN+rVV10": -8.1, "RPBE": -8.8}, "spread_in_decades": 1.7, "rate_over_that_with_D_for_every_moving_H": 2.3}, "forward at 400 °C": {"log10_per_second": {"HSE06": 0.7, "HISS": -0.1, "r²SCAN": 0.9, "r²SCAN+rVV10": 0.7, "RPBE": 0.3}, "spread_in_decades": 1.0, "rate_over_that_with_D_for_every_moving_H": 2.1}, "reverse at 125 °C": {"log10_per_second": {"HSE06": -30.6, "HISS": -36.3, "r²SCAN": -28.7, "r²SCAN+rVV10": -28.2, "RPBE": -22.4}, "spread_in_decades": 13.9, "rate_over_that_with_D_for_every_moving_H": 2.6}, "reverse at 400 °C": {"log10_per_second": {"HSE06": -12.6, "HISS": -16.0, "r²SCAN": -11.5, "r²SCAN+rVV10": -11.2, "RPBE": -7.7}, "spread_in_decades": 8.3, "rate_over_that_with_D_for_every_moving_H": 1.9}}, "electrons_in_HSE06": {"gap of Si₀.₇₅Ge₀.₂₅, eV": 0.91, "start": {"iao_charges": {"H209": 0.0, "H210": 0.03, "Si118": 1.39, "Si137": 1.39}, "localised orbitals over the valence edge of Si₀.₇₅Ge₀.₂₅": [{"eV": -3.35, "spin": "both", "filling": 1.0, "largest_shares": {"Si137": 0.17, "Si118": 0.17, "O193": 0.07, "O176": 0.06}}]}, "top": {"iao_charges": {"H209": -0.13, "H210": 0.02, "Si118": 1.59, "Si137": 1.32}, "localised orbitals over the valence edge of Si₀.₇₅Ge₀.₂₅": [{"eV": -1.44, "spin": "both", "filling": 1.0, "largest_shares": {"H209": 0.14, "Si137": 0.13, "H210": 0.1, "Si118": 0.03}}]}, "end": {"iao_charges": {"H209": -0.19, "H210": -0.18, "Si118": 1.59, "Si137": 1.58}}}, "ends_in_HSE06": {"start": [{"atom": "H209", "bonds_angstrom": {"H210": 0.741}}, {"atom": "H210", "bonds_angstrom": {"H209": 0.741}}, {"atom": "Si118", "bonds_angstrom": {"O176": 1.612, "O194": 1.651, "O159": 1.659, "Si137": 2.52}, "bond_angles_degrees": [104.5, 106.7, 107.0, 108.1, 108.2, 121.5]}, {"atom": "Si137", "bonds_angstrom": {"O198": 1.635, "O193": 1.64, "O201": 1.647, "Si118": 2.52}, "bond_angles_degrees": [102.3, 102.4, 108.2, 110.4, 112.4, 120.8]}], "end": [{"atom": "H209", "bonds_angstrom": {"Si118": 1.457}}, {"atom": "H210", "bonds_angstrom": {"Si137": 1.455}}, {"atom": "Si118", "bonds_angstrom": {"H209": 1.457, "O176": 1.607, "O194": 1.624, "O159": 1.634}, "bond_angles_degrees": [105.0, 107.2, 107.8, 109.6, 112.1, 115.4]}, {"atom": "Si137", "bonds_angstrom": {"H210": 1.455, "O201": 1.608, "O198": 1.625, "O193": 1.626}, "bond_angles_degrees": [103.4, 104.8, 108.0, 109.9, 114.1, 116.6]}]}, "near_atoms_in_HSE06_angstrom": {"start": {"H210": [-0.63, -0.69, 1.14], "H209": [-0.85, -0.03, 0.88], "Si118": [1.4, 0.4, 0.36], "Si137": [0.13, -0.49, -1.63], "O198": [-1.33, 0.23, -1.8], "O194": [1.72, -0.89, 1.33], "O193": [-0.12, -2.06, -1.22], "O159": [0.79, 1.63, 1.3], "O176": [2.82, 0.96, -0.17], "O180": [-1.9, -2.48, 0.68], "O143": [-1.71, 2.04, 1.67], "O164": [-3.18, -0.21, 1.34], "Si132": [-0.92, -3.2, -0.39], "O201": [0.75, -0.38, -3.15], "Si140": [-0.26, 2.79, 1.77], "Si119": [-3.27, -1.64, 0.62], "Si130": [-2.66, 0.92, 2.38], "Si116": [1.88, -1.49, 2.83], "Si117": [-2.33, 1.06, -2.77], "O167": [-1.83, 0.1, 3.53], "O186": [0.48, -1.24, 3.61], "O163": [0.01, 4.08, 0.82], "Si128": [-1.08, -1.26, 4.01], "Si121": [4.37, 1.35, -0.18], "O179": [2.31, 3.11, -2.47], "O181": [-1.76, -2.59, 3.36], "O146": [3.09, -0.69, 3.59], "Si125": [0.99, -0.64, -4.76], "O200": [-2.09, 0.83, -4.37], "O188": [-1.19, -3.53, -3.66], "O204": [4.06, 1.56, -3.64]}, "top, those over 0.1 Å from the start": {"H210": [0.0, 0.0, 0.0], "H209": [-0.25, -0.01, 0.99], "Si118": [1.38, 0.45, 0.71], "Si137": [0.06, -0.54, -1.84], "O198": [-1.46, 0.04, -2.02], "O194": [1.83, -0.9, 1.49], "O193": [-0.06, -2.13, -1.43], "O159": [1.0, 1.79, 1.57], "O176": [2.7, 0.9, -0.1], "O180": [-1.75, -2.36, 0.58], "O143": [-1.58, 2.12, 1.69], "O164": [-2.99, -0.12, 1.22], "Si132": [-0.86, -3.19, -0.49], "O201": [0.7, -0.35, -3.34], "Si140": [-0.16, 2.9, 1.88], "Si119": [-3.16, -1.59, 0.58], "Si130": [-2.55, 0.97, 2.32], "Si116": [1.92, -1.52, 2.98], "Si117": [-2.46, 0.99, -2.87], "O186": [0.49, -1.28, 3.7], "O163": [0.09, 4.16, 0.88], "Si121": [4.27, 1.27, -0.16], "O179": [2.24, 3.02, -2.5], "O146": [3.08, -0.69, 3.76], "Si125": [0.97, -0.68, -4.92], "O200": [-2.27, 0.83, -4.48], "O204": [3.98, 1.46, -3.65]}, "end, those over 0.1 Å from the start": {"H210": [1.14, 0.05, -1.66], "H209": [0.39, 0.59, 0.16], "Si118": [1.56, 0.69, 1.03], "Si137": [0.0, -0.67, -2.21], "O198": [-1.41, 0.11, -2.05], "O194": [1.77, -0.77, 1.71], "O193": [-0.08, -2.11, -1.47], "O159": [1.21, 1.9, 2.07], "O176": [2.89, 1.05, 0.21], "O180": [-1.69, -2.41, 0.59], "O143": [-1.39, 2.11, 1.75], "O164": [-2.83, -0.11, 1.29], "Si132": [-0.83, -3.2, -0.52], "O201": [0.24, -0.69, -3.8], "Si140": [-0.03, 2.95, 2.06], "Si119": [-3.06, -1.56, 0.63], "Si130": [-2.4, 1.0, 2.39], "Si116": [1.93, -1.5, 3.14], "Si117": [-2.46, 1.01, -2.9], "O167": [-1.64, 0.19, 3.57], "O186": [0.52, -1.38, 3.9], "O163": [0.23, 4.14, 0.98], "Si128": [-1.06, -1.21, 4.14], "O179": [2.25, 2.98, -2.5], "O181": [-1.82, -2.47, 3.44], "O146": [3.07, -0.65, 3.94], "Si125": [0.87, -0.84, -5.26], "O200": [-2.31, 0.84, -4.51], "O188": [-1.14, -3.55, -3.79], "O204": [3.9, 1.37, -3.69]}}, "run_times": ["r²SCAN relaxation in our DFT code (208 atoms): 37 s on 16 vCPUs (AMD EPYC).", "r²SCAN single point with a search for lower states in our DFT code, 5 runs (207 to 209 atoms): 76 to 447 s each on 16 vCPUs (AMD EPYC, AMD EPYC 9755, Intel Xeon).", "sketches of the reaction's routes from a model of springs: 4 s on 2 vCPUs (AMD EPYC).", "searches for saddles and their ends with a learned potential, and not DFT (209 atoms): 22 s on one shared H100.", "r²SCAN single point in our DFT code, 3 runs (209 atoms): 28 to 56 s each on 16 vCPUs (AMD EPYC, AMD EPYC 9755, Intel Xeon).", "r²SCAN relaxation of a reaction's end in our DFT code, 3 runs (207 to 209 atoms): 150 to 242 s each on 16 vCPUs (AMD EPYC 9755, Intel Xeon).", "r²SCAN elastic band in our DFT code (209 atoms): 1,581 s on 16 vCPUs (AMD EPYC 9755).", "HSE06 relaxation in our DFT code (208 atoms): 221 s on 16 vCPUs (AMD EPYC).", "HSE06 single point with a search for lower states in our DFT code, 5 runs (207 to 209 atoms): 29 to 34 s each on one H100.", "HSE06 relaxation of a reaction's end in our DFT code, 2 runs (209 atoms): 173 to 349 s each on 16 vCPUs (AMD EPYC).", "HSE06 elastic band in our DFT code (209 atoms): 2,707 s on 32 vCPUs (Intel Xeon).", "HSE06 relaxation of a reaction's end in our DFT code (207 atoms): 15 s on one H100.", "HISS single point with a search for lower states in our DFT code, 4 runs (207 to 209 atoms): 44 to 47 s each on one H100.", "HISS single point with a search for lower states in our DFT code (208 atoms): 58 s on one H200.", "RPBE single point with a search for lower states in our DFT code, 5 runs (207 to 209 atoms): 51 to 151 s each on 16 vCPUs (AMD EPYC, Intel Xeon).", "r²SCAN+rVV10 single point with a search for lower states in our DFT code, 5 runs (207 to 209 atoms): 75 to 391 s each on 16 vCPUs (AMD EPYC, Intel Xeon, Intel Xeon 6975P-C).", "r²SCAN displacements of hydrogen in our DFT code, 3 runs (209 atoms): 389 to 1,033 s each on 16 vCPUs (Intel Xeon)."]}